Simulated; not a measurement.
{"formula": "LaBi3Se6", "space_group": "P2_1/m", "property": "point defect", "of": {"defect": "La vacancy"}, "method": {"name": "r²SCAN+rVV10 supercell at one k-point, searched from several starting structures in PBEsol, corrected for its size, and set against HSE06's band edges", "program": "VASP 6.6.1, with our DFT code for the band edges and the permittivity, and pydefect 0.10.1 for the correction"}, "notes": ["Charges from +1 to −3 were calculated, in a supercell of 60 atoms whose images lie 12.1 Å apart. There, at one mean-value k-point, away from Γ, VASP relaxed 38 defect structures with PBEsol, and then, with r²SCAN+rVV10, the best at each charge that the defect held. A relaxation stops, often at its first step in the second functional, once it is predicted to gain under 4 meV more in the first or 8 meV in the second, and that gain is counted. One that runs out of steps may have up to 50 meV left. The size correction (after Kumagai and Oba) uses a static permittivity of 24 to 43 by axis.", "At a charge of −1 or above, the vacancy's holes can bond the anions around it in many ways. So further starting structures brought those anions together, or moved one towards the empty site. The most promising new structures, if any, were also relaxed in r²SCAN+rVV10, and count where it finds them clearly lower. A still lower one isn't ruled out.", "Only the nearest neighbours are listed, so longer bonds may be left out.", "The remaining notes are on the crystal's structure and ground state.", "Without spin–orbit coupling, the gap in r²SCAN+rVV10 of a compound of Pb, Bi or Po can be far wider than the real one, as it is in PbTe and Bi₂Te₃.", "With spin–orbit coupling a gap in r²SCAN+rVV10 is usually too narrow, so it needn't be nearer the real one than the gap without."], "caution": "The crystal's structure or ground state is in some doubt; see the notes after the results.", "values": {"host_band_gap_eV": 1.57, "stable_charges": [1, -1, -3], "transition_levels": [{"charges": "+1/-1", "above_valence_band_eV": 0.25, "below_conduction_band_eV": 1.32}, {"charges": "-1/-3", "above_valence_band_eV": 0.46, "below_conduction_band_eV": 1.12}], "formation_energy_with_fermi_level_at_valence_band_top_eV": {"+1": 2.19, "-1": 2.68, "-3": 3.59}, "formation_energy_with_fermi_level_in_mid_gap_eV": 1.23, "growth_for_these_energies": {"favours_the_defect": "most", "chemical_potentials_from_elements_at_0_K_eV": {"La": -5.12}, "in_equilibrium_with": ["solid La₂Se₃ (structure by analogy)", "solid La₁₀Se₁₉ from the Materials Project"]}, "opposite_growth": {"chemical_potentials_from_elements_at_0_K_eV": {"La": -4.79}, "in_equilibrium_with": ["elemental Bi", "solid Bi₂Se₃ from the Materials Project", "solid La₂Se₃ (structure by analogy)"], "adds_to_formation_energy_eV": 0.32}}, "structure": {"cell": {"a": 12.213, "b": 4.164, "c": 12.117, "beta": 108.36}, "sites": [["La", "2e", 0.1918, 0.25, 0.0419], ["Bi", "2e", 0.3385, 0.25, 0.4434], ["Bi", "2e", 0.5978, 0.25, 0.1505], ["Bi", "2e", 0.9711, 0.25, 0.6905], ["Se", "2e", 0.1193, 0.25, 0.4758], ["Se", "2e", 0.2439, 0.25, 0.8015], ["Se", "2e", 0.5723, 0.25, 0.3958], ["Se", "2e", 0.6065, 0.25, 0.9229], ["Se", "2e", 0.7701, 0.25, 0.7508], ["Se", "2e", 0.9669, 0.25, 0.1111]], "relaxed_in": "r²SCAN+rVV10", "starting_structure": "a calculated one from the Alexandria database"}, "ground_state": {"method": "r²SCAN+rVV10", "program": "our DFT code", "energy_above_hull_meV_per_atom": 3, "magnetic_order": "none"}, "notes_on_the_results": {"notes": ["Aligned by the mean electrostatic potential, HSE06's valence-band top lies 0.18 eV below r²SCAN+rVV10's, and its conduction-band bottom 0.10 eV above r²SCAN+rVV10's, whose gap is 1.29 eV with the supercell's settings. These values leave out spin–orbit coupling, which narrows the ground state's gap by 0.72 eV. Unless it is said below, a deep level stays put while those edges move, so its depth changes by that edge's shift.", "The level (+1/−1) takes more than one electron at once (negative U), and there the charge 0 lies 0.24 eV higher by a hydrogen-like estimate. The level (−1/−3) takes more than one electron at once (negative U), and there the charge −2 lies 0.36 eV higher by a hydrogen-like estimate.", "At a charge of −3, its 8 nearest Se (at first 3.04 to 3.18 Å away) move by up to 0.3 Å outwards. At a charge of −1, its 8 nearest Se (at first 3.04 to 3.18 Å away) move by up to 0.2 Å outwards and 0.7 Å inwards, and two Se have formed a bond of 2.41 Å. At a charge of +1, one Se atom nearby moves 2.4 Å towards the site, and then has 3 Se at 2.39 to 2.86 Å.", "These energies put the crystal 3 meV per atom above its competing phases of other formulas, which is within the functional's error, so it is taken as level with them, which narrows the chemical potentials' range or fixes them.", "With the Fermi level less than 0.38 eV below the conduction-band bottom its energy is below zero, so it would form until it had pushed the Fermi level back.", "The remaining notes are on the crystal's structure and ground state.", "The ground state's band edges weren't searched for again with spin–orbit coupling, so its gap with that may be too wide."], "on_the_method": {"known_error": "This sort of defect wasn't checked systematically, but donors' levels deeper than 0.1 eV were 0.4 eV from measured ones on average, and anion vacancies' 0.6 eV; formation energies were 0.5 eV off for Schottky and Frenkel pairs, nearly all in halides, and a like calculation of neutral oxygen vacancies was 0.8 eV off."}}, "run_times": {"this_property": ["Our DFT code, r²SCAN single point (20 atoms, 18 k-points): 16 s on 4 vCPUs (AMD EPYC).", "Our DFT code, r²SCAN single point (20 atoms, 81 k-points): 19 s on 16 vCPUs (Intel Xeon).", "Our DFT code, r²SCAN single point with band energies, 2 runs (20 atoms, 18 k-points): 16 s (bands at 34 k-points) and 33 s (bands at 67 k-points) on 16 vCPUs (AMD EPYC).", "Our DFT code, r²SCAN single point with band energies, 2 runs (20 atoms): 26 s (18 k-points, bands at 11 k-points) and 33 s (36 k-points, bands at 4 k-points) on 4 vCPUs (AMD EPYC).", "Our DFT code, HSE06 single point with band energies (20 atoms, 36 k-points, bands at 4 k-points): 94 min on 32 vCPUs (AMD EPYC).", "Our DFT code, r²SCAN DFPT Γ-point phonons, permittivity and Born charges with their ground state (20 atoms, 48 k-points, further k-points of its own for the field's response): 6.4 min on 16 vCPUs (AMD EPYC).", "pydefect, finite-size charge corrections, 41 runs: 2 to 3 s each on 4 vCPUs (AMD EPYC), summing to 87 s.", "Its runs, timed or not, include those on the perfect crystal, and any on an element, but not those behind its hull of competing phases."]}}